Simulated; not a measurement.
{"defect": "a dangling bond on Si, backed by three C", "passivant": "N in place of the Si", "place": "0.8 Å into the 4H-SiC from interface 1, the Si face, (0001), of 4H-SiC under SiO₂", "stack": "SiO₂ on the polar faces of 4H-SiC (model 2)", "series": ["one dangling bond's passivants (at H183, a dangling bond on Si, backed by three C) in a stack of SiO₂ on the polar faces of 4H-SiC (model 2), by the passivant"], "model": "The clean cell has 280 atoms and is 11.1 × 11.1 Å in the plane. It repeats 15 Å of 4H-SiC and 11 Å of amorphous SiO₂, with no vacuum. In the plane the 4H-SiC has r²SCAN's lattice constant (a = 3.078 Å). The film is one small, fully bonded network of about 2.3 g/cm³, which stands in for the glass. Interface 1 has 11 Si–O bonds to the film, with one C adatom on three Si. Interface 2 has six C–Si and three C–O bonds to the film. The cell is one of 48 networks that were annealed by switching bonds under a model of springs, with eight H atoms on chosen sorts of site. The learned potential PET-MAD relaxed the lowest, and r²SCAN chose among eight for a low energy, a clean gap, a small field in the channel and a usual density. The cell was aged until 47 anneals and pushes with PET-MAD proposed nothing that r²SCAN put 0.01 eV lower. r²SCAN then relaxed its atoms and its period. A real interface has many local structures, and this is only one. The disorder of so small a cell leaves a built-in field of about 0.6 V/nm in the film, in HSE06, which shifts its levels with depth.", "method": "Plane-wave PAW DFT in our DFT code, with waves that fade out about a cutoff of 510 eV and end at 561, the one k-point (¼, ¼, ¼) and 0.01 eV of Gaussian smearing. The meta-GGA r²SCAN and the screened hybrid HSE06 each relaxed all the atoms, at a fixed lattice. The learned potential PET-MAD, which knows no charge, relaxed 12 starts of the bare defect and 17 with the passivant, and proposed their forms. Rough neutral single points, and then the relaxed states' orbitals, suggested which charges could be stable with the Fermi level between about -1.6 and 4.7 eV on HSE06's scale below. No charge past ±4 was tried, nor past ±2 in a cell that differs from the clean one only by an O atom or an added H. r²SCAN relaxed the likeliest forms, and any that were built by rule, with the charge +1, 0 or −1 when bare and +4, +3, +2, +1, 0, −1 or −2 with the passivant. HSE06 relaxed the lowest of them, and further starts. Each charge's lowest state was then solved again with a free spin and a search for lower electronic states. A charge counts only if it stays at the defect, and its periodic images are removed by this study's own solution of Komsa and Pasquarello's model for layered dielectrics. The single points are only of the charges that HSE06 holds. So small a cell can't show a shallow level. A layer's band edges are calculated apart, in the same functional on a k-mesh, and lined up by the potential at its inner atoms. They are the bulk material's, and lack a thin layer's confinement, though a monolayer's are those of the lone sheet. A crystal's have r²SCAN's shift from spin–orbit coupling, which nothing else has, and a glass's lie in the tails of its bands. No energy has vibrations or temperature.", "known_errors": "Against 10 measured activation energies of H₂'s reaction with dangling bonds and of the H's loss, with zero-point terms, HSE06 was 0.35 eV off on average (16% of their size). That missed our marks, but beat predicting no change between like cases. The others' mean misses were: HISS 0.36 eV (17%), r²SCAN 0.39 eV (18%). At the Si and Ge of a channel, its barriers counted from H₂ in the gas were on average 0.33 eV too low (21%), and its energies to free an H atom 0.48 eV too high (18%). Some of the measured barriers count from H₂ dissolved in the oxide, which could move that first error by 0.1 eV (6%) either way. Those are all in Si, SiGe, SiC or SiO₂, and no other material's, passivant's or step's energy was checked. r²SCAN's anharmonic X–H stretches were on average 2.6% from 12 measured ones, some of them on free surfaces. That failed our check, as it did no better between like cases than predicting no change. Against 10 measured levels of dangling bonds at Si and SiC under SiO₂, HSE06 was 0.58 eV off on average (28% of the gap). That failed our check, as it did no better between like cases than predicting no change. On Si its +1/0 levels were on average 0.31 eV too low (28%), and its 0/−1 levels 0.13 eV too high (12%). On SiC those of a C adatom over a second-layer C, which may not be the measured centre, were 2.01 eV too high (62%). On the hollow site, which was tried afterwards, its +1/0 level was 0.43 eV too low (13%), and its 0/−1 level 0.92 eV too high (28%). Against 46 measured levels of main-group defects in bulk crystals, placed in the middle of such stacks' channels, HSE06 gave a value for 43, and was 0.13 eV off on average (7% of the gap). That missed our marks, but beat predicting no change between like cases. Against 24 measured levels of transition metals placed likewise, HSE06 was 0.18 eV off on average (13% of the gap). That passed our check. Against 9 measured levels in insulators, which are less surely assigned, HSE06 gave a value for 7, and was 0.54 eV off on average (8% of the insulator's calculated gap), mostly too low. That missed our marks, but beat predicting no change between like cases. Against 36 measured valence offsets at insulators, HSE06 was 0.73 eV off on average (36% of their size), mostly too low. That missed our marks, but beat predicting no change between like cases. HSE06's isotropic hyperfine couplings were a median of 22% from 9 measured ones. That missed our marks, but beat predicting no change between like cases. This stack's HSE06 barrier for holes from 4H-SiC into amorphous SiO₂, at its (0001) face, is 0.59 eV (21%) under the median of 4 laboratories' measurements, which span 1.1 eV. This stack's HSE06 barrier for electrons from the valence edge of 4H-SiC into amorphous SiO₂, at its (0001) face, is 0.77 eV (13%) under one laboratory's measurement. A 4×4 k-mesh moved r²SCAN's formation energies of seven defects by up to 0.03 eV (about 1%) in a stack on Si that is 12 Å wide, and a Si vacancy's by 0.18 eV (about 5%) in one of 11 Å. The search for forms had one round unless the method says two, and it can miss a lower one, above all in a glass. After one round, a harder search put some charge over 0.1 eV lower in r²SCAN in 18 of 70 random defects, by 0.55 eV on average (19% of those formation energies) and up to 1.3. After two, a third round did so in 8 of 50 others, by 0.47 eV on average (23% of those formation energies) and up to 1.0. A state with fewer than two unpaired electrons had our DFT code's light search for lower electronic states, and its standard one lowered none of 180 such states. In 139 defects, VASP's r²SCAN levels on the same structures differed by 0.02 eV on average (0.8% of the first layer's HSE06 gap). In 73 cases drawn at random, a wider search from another seed found a passivated form over 0.1 eV lower in r²SCAN for 21, by up to 3.44 eV (74% of its binding energy). In 69 cases, VASP's r²SCAN binding energy on the same structures differed by 0.03 eV on average (0.5%).", "notes": ["With the passivant: At a level outside the gap of 4H-SiC, one of the two charges would in time give its carrier to those bands. It stays at the defect here, since this thin cell's gap is wider or its own atoms hold it."], "conventions": "Edges, levels and orbitals count from each functional's own valence edge of 4H-SiC, where that layer comes nearest to the bare defect. A built-in field makes that edge vary with depth, which moves any energy that changes the charge. A binding energy is what it takes to remove the passivant, and a reaction energy is negative where passivation gives energy off. A solid element has its r²SCAN structure, a dense k-mesh, and no spin unless it's Cr, Mn, Fe, Co or Ni. An energy at an edge or at mid-gap has the Fermi level there in 4H-SiC, and each defect in its lowest held charge. Atoms keep their numbers in the clean stack, added ones follow those, and z runs across the layers. Each near atom is at its periodic image nearest the defect, so a bond may cross the cell's edge. An IAO charge is an atom's charge in our DFT code's intrinsic atomic orbitals.", "band_edges_eV": {"HSE06": {"4H-SiC": {"valence": 0.0, "conduction": 3.13}, "amorphous SiO₂": {"valence": -2.23, "conduction": 5.24}}, "HISS": {"4H-SiC": {"valence": 0.0, "conduction": 3.67}, "amorphous SiO₂": {"valence": -2.59, "conduction": 5.95}}, "TASK": {"4H-SiC": {"valence": 0.0, "conduction": 2.96}, "amorphous SiO₂": {"valence": -2.02, "conduction": 6.48}}, "r²SCAN": {"4H-SiC": {"valence": 0.0, "conduction": 2.6}, "amorphous SiO₂": {"valence": -1.82, "conduction": 4.54}}, "G₀W₀ from HSE06, in the bulk crystal, on HSE06's scale, with no like correction to the defect's levels": {"known_error": "G₀W₀'s edges aren't shown to be better than the hybrids'. It has no vertex terms or vibrations, its gap of Si is 1.41 eV, or 26% over the 1.12 measured at room temperature, and a start from r²SCAN made seven crystals' gaps 6 to 15% narrower.", "4H-SiC": {"valence": -0.68, "conduction": 3.01}}}, "reaction_energy_at_mid-gap_eV": {"exchanging atoms with N₂ molecules and Si": {"HSE06": 2.97, "HISS": 3.33, "r²SCAN": 2.82}}, "effect on the gap of 4H-SiC": {"bare, it has a deep level in the gap; with the passivant, it has a deep level in the gap": ["HSE06", "HISS", "TASK", "r²SCAN"]}, "lowest_held_charges_as_the_Fermi_level_rises_through_that_gap": {"bare": {"HSE06": ["+1", "0", "−1"], "HISS": ["+1", "0", "−1"], "TASK": ["+1", "0", "−1"], "r²SCAN": ["+1", "0", "−1"]}, "passivated": {"HSE06": ["+1", "0"], "HISS": ["+1", "0", "−1"], "TASK": ["+1", "0", "−1"], "r²SCAN": ["+1", "0"]}}, "charge_transition_levels_eV": {"bare": {"+1/0": {"HSE06": 1.77, "HISS": 2.07, "TASK": 1.48, "r²SCAN": 1.27}, "0/−1": {"HSE06": 2.93, "HISS": 3.43, "TASK": 2.77, "r²SCAN": 2.52}}, "passivated": {"+2/+1": {"HSE06": -0.34, "HISS": -0.36, "TASK": -0.48}, "+1/0": {"HSE06": 0.8, "HISS": 1.06, "TASK": 0.45, "r²SCAN": 0.46}, "0/−1": {"HSE06": 3.31, "HISS": 3.64, "TASK": 2.71, "r²SCAN": 2.68}, "−1/−2": {"HSE06": 3.43, "HISS": 3.88, "TASK": 3.08, "r²SCAN": 3.04}}}, "agreement_of_the_functionals": {"all_give_the_reaction_with_the_elements_one_sign": true}, "bare_at_mid-gap_in_HSE06": [{"charge": "+1", "net_spin_moment_mu_B": 0, "atoms": [{"atom": "Si166", "bonds_angstrom": {"C157": 1.809, "C152": 1.811, "C151": 1.812}, "bond_angles_degrees": [118.0, 119.2, 120.4], "iao_charge": 1.21, "iao_charge_in_the_clean_stack": 0.91}], "largest_move_of_a_host_atom_angstrom": {"within 5 Å": 0.39, "beyond": 0.12}, "localised_orbitals": [{"eV": 2.61, "spin": "both", "filling": 0.0, "share_on_the_near_atoms": 0.69, "largest_shares": {"Si166": 0.36}}], "included_correction_for_periodic_images_eV": 0.1}], "passivated_in_HSE06": [{"charge": "+2", "net_spin_moment_mu_B": 0, "atoms": [{"atom": "N281", "bonds_angstrom": {"C152": 1.458, "C157": 1.465, "C151": 1.48}, "bond_angles_degrees": [118.4, 118.9, 119.6], "iao_charge": 0.11}], "new_bonds_angstrom": {"C151–N281": 1.48, "C152–N281": 1.46, "C157–N281": 1.47}, "largest_move_of_a_host_atom_angstrom": {"within 5 Å": 0.34, "beyond": 0.08}, "localised_orbitals": [{"eV": -0.02, "spin": "both", "filling": 0.0, "share_on_the_near_atoms": 0.75, "largest_shares": {"N281": 0.25, "C152": 0.09, "C157": 0.08, "C151": 0.08}}], "included_correction_for_periodic_images_eV": 0.34}, {"charge": "+1", "net_spin_moment_mu_B": 1, "atoms": [{"atom": "N281", "bonds_angstrom": {"C157": 1.516, "C152": 1.521, "C151": 1.525}, "bond_angles_degrees": [117.2, 118.3, 118.6], "iao_charge": 0.03}], "new_bonds_angstrom": {"C151–N281": 1.52, "C152–N281": 1.52, "C157–N281": 1.52}, "largest_move_of_a_host_atom_angstrom": {"within 5 Å": 0.3, "beyond": 0.08}, "hirshfeld_spins": {"N281": 0.46}, "hyperfine_couplings_MHz": [{"atom": "N281", "isotope": "N-14", "isotropic": 49.9, "principal_values": [19.4, 19.4, 111.0]}, {"atom": "Si137", "isotope": "Si-29", "isotropic": -33.9, "principal_values": [-50.8, -25.8, -25.2]}, {"atom": "Si142", "isotope": "Si-29", "isotropic": -33.3, "principal_values": [-49.5, -25.5, -24.9]}, {"atom": "C151", "isotope": "C-13", "isotropic": -13.3, "principal_values": [-20.0, -17.9, -2.2]}], "localised_orbitals": [{"eV": 1.06, "spin": "down", "filling": 0.0, "share_on_the_near_atoms": 0.82, "largest_shares": {"N281": 0.39, "C152": 0.07, "C157": 0.07, "C151": 0.06}}], "included_correction_for_periodic_images_eV": 0.11}, {"charge": "0", "net_spin_moment_mu_B": 0, "atoms": [{"atom": "N281", "bonds_angstrom": {"C157": 1.562, "C151": 1.565, "C152": 1.576}, "bond_angles_degrees": [113.5, 114.8, 114.9], "iao_charge": -0.25}], "new_bonds_angstrom": {"C151–N281": 1.57, "C152–N281": 1.58, "C157–N281": 1.56}, "largest_move_of_a_host_atom_angstrom": {"within 5 Å": 0.29, "beyond": 0.08}, "localised_orbitals": [{"eV": 0.49, "spin": "both", "filling": 1.0, "share_on_the_near_atoms": 0.81, "largest_shares": {"N281": 0.39, "C152": 0.08, "C157": 0.07, "C151": 0.07}}], "included_correction_for_periodic_images_eV": 0.0, "near_atoms_angstrom": {"N281": [0.0, 0.0, 0.0], "C157": [-0.36, -1.47, -0.39], "C151": [-1.11, 1.06, -0.32], "C152": [1.46, 0.42, -0.42], "Si136": [-1.27, 1.22, -2.26], "Si142": [-0.43, -1.69, -2.31], "Si137": [1.67, 0.49, -2.32], "Si171": [0.9, -2.78, 0.29], "C121": [-0.02, 0.01, -2.96], "Si169": [2.04, 2.16, 0.22], "Si174": [-2.92, 0.61, 0.29], "Si177": [2.94, -0.75, 0.12], "Si180": [-2.12, -2.18, 0.16], "Si167": [-0.82, 2.93, 0.29], "O233": [1.06, -2.45, 1.93], "O234": [1.99, 2.08, 1.84], "O256": [-2.88, 0.3, 1.93]}}, {"charge": "−1", "net_spin_moment_mu_B": 1, "atoms": [{"atom": "N281", "bonds_angstrom": {"C151": 1.496, "C157": 1.5}, "bond_angles_degrees": [123.2], "iao_charge": -0.32}], "new_bonds_angstrom": {"C151–N281": 1.5, "C157–N281": 1.5}, "largest_move_of_a_host_atom_angstrom": {"within 5 Å": 0.26, "beyond": 0.1}, "hirshfeld_spins": {"N281": 0.55, "C152": 0.1}, "hyperfine_couplings_MHz": [{"atom": "N281", "isotope": "N-14", "isotropic": 56.2, "principal_values": [21.9, 22.4, 124.3]}, {"atom": "C152", "isotope": "C-13", "isotropic": 63.0, "principal_values": [51.3, 51.4, 86.2]}, {"atom": "Si174", "isotope": "Si-29", "isotropic": -59.9, "principal_values": [-68.7, -55.8, -55.1]}, {"atom": "Si180", "isotope": "Si-29", "isotropic": -49.0, "principal_values": [-57.8, -45.0, -44.1]}], "localised_orbitals": [{"eV": 0.62, "spin": "down", "filling": 1.0, "share_on_the_near_atoms": 0.76, "largest_shares": {"N281": 0.34, "C151": 0.11, "C157": 0.11}}, {"eV": 0.69, "spin": "up", "filling": 1.0, "share_on_the_near_atoms": 0.73, "largest_shares": {"N281": 0.24, "C152": 0.13, "C157": 0.09, "C151": 0.08}}, {"eV": 1.38, "spin": "down", "filling": 1.0, "share_on_the_near_atoms": 0.73, "largest_shares": {"C152": 0.39, "N281": 0.13}}, {"eV": 1.87, "spin": "up", "filling": 1.0, "share_on_the_near_atoms": 0.74, "largest_shares": {"C152": 0.35, "N281": 0.21}}, {"eV": 4.02, "spin": "down", "filling": 0.0, "share_on_the_near_atoms": 0.41, "largest_shares": {"N281": 0.21, "C152": 0.04}}], "included_correction_for_periodic_images_eV": 0.11}, {"charge": "−2", "net_spin_moment_mu_B": 0, "atoms": [{"atom": "N281", "bonds_angstrom": {"C157": 1.523, "C151": 1.541}, "bond_angles_degrees": [124.6], "iao_charge": -0.62}], "new_bonds_angstrom": {"C151–N281": 1.54, "C157–N281": 1.52}, "largest_move_of_a_host_atom_angstrom": {"within 5 Å": 0.22, "beyond": 0.1}, "localised_orbitals": [{"eV": 1.12, "spin": "both", "filling": 1.0, "share_on_the_near_atoms": 0.84, "largest_shares": {"N281": 0.41, "C157": 0.12, "C151": 0.11}}, {"eV": 1.99, "spin": "both", "filling": 1.0, "share_on_the_near_atoms": 0.64, "largest_shares": {"C152": 0.5}}, {"eV": 2.69, "spin": "both", "filling": 1.0, "share_on_the_near_atoms": 0.81, "largest_shares": {"N281": 0.45, "C151": 0.08}}], "included_correction_for_periodic_images_eV": 0.43}], "higher_forms_with_the_passivant": {"charge −1": {"r²SCAN": [{"eV_higher": 0.1, "net_spin_moment_mu_B": 1, "new_bonds_angstrom": {"C152–N281": 1.52, "C157–N281": 1.52}}]}, "charge −2": {"r²SCAN": [{"eV_higher": 0.08, "net_spin_moment_mu_B": 0, "new_bonds_angstrom": {"C152–N281": 1.54, "C157–N281": 1.56}}]}}, "charges_tried_and_not_held_with_the_passivant": {"r²SCAN": {"+4": "a hole lay in the stack's own filled states, wholly or in part", "+3": "a hole lay in the stack's own filled states, wholly or in part", "+2": "a hole lay in the stack's own filled states, wholly or in part"}}, "run_times": ["r²SCAN relaxation in our DFT code, 4 runs (279 to 280 atoms): 42 to 135 s each on 16 vCPUs (AMD EPYC).", "search of the defect's forms with the learned potential PET-MAD, 2 runs (279 atoms): 335 to 388 s each on 16 vCPUs (AMD EPYC).", "r²SCAN single point with a search for lower states in our DFT code, 4 runs (279 to 280 atoms): 83 to 124 s each on 16 vCPUs (AMD EPYC).", "r²SCAN rough single points on the proposed forms in our DFT code, 3 runs (279 atoms): 41 to 101 s each on 16 vCPUs (AMD EPYC, Intel Xeon).", "HSE06 relaxation in our DFT code (280 atoms): 280 s on 16 vCPUs (AMD EPYC).", "HSE06 single point with a search for lower states in our DFT code, 3 runs (279 to 280 atoms): 30 to 37 s each on one H200.", "HSE06 relaxation in our DFT code, 3 runs (279 atoms): 13 to 18 s each on one H200.", "HSE06 single point with a search for lower states in our DFT code, 6 runs (279 atoms): 30 to 36 s each on one H100.", "HISS single point with a search for lower states in our DFT code, 7 runs (279 atoms): 45 to 49 s each on one H100.", "HISS single point with a search for lower states in our DFT code, 2 runs (279 to 280 atoms): 49 to 70 s each on one H200.", "TASK single point with a search for lower states in our DFT code, 4 runs (279 to 280 atoms): 91 to 141 s each on 16 vCPUs (AMD EPYC).", "r²SCAN relaxation in our DFT code, 15 runs (279 atoms): 10 to 31 s each on one H100.", "r²SCAN single point with a search for lower states in our DFT code, 5 runs (279 atoms): 11 to 28 s each on one H100.", "HSE06 relaxation in our DFT code, 5 runs (279 atoms): 14 to 26 s each on one H100.", "TASK single point with a search for lower states in our DFT code, 5 runs (279 atoms): 11 to 20 s each on one H100."]}